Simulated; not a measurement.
{"series": "Wet etching by H₂O₂, as an oxidant, with 4 further water molecules: Si–SiH₃, with OH or SiH₃ on the centre", "what_changes": "the number of SiH₃ groups on the centre", "about": "These values are gathered from the members' own records, and the series may have further members that aren't given here. A pair of members is compared in the methods that have both. The methods disagree on it if two put it in opposite orders, each by more than any stated margin, and it's otherwise too close to tell if one is within that margin. Signs are counted likewise. A percentage is null where the mean size is within the margin. Agreement between methods doesn't show that they're right.", "quantities": [{"quantity": "the free-energy barrier at 25 °C, in kJ/mol, as the largest rise from the separate reactants, their complex or an intermediate", "methods_and_checks": ["Each cluster is a free molecule, whose name gives the bond that breaks after a dash, or as atoms 1 and 2 of its SMILES, and one step's rate isn't a film's etch rate. The functionals' values are def2-TZVPD single points by PySCF 2.15.1, in SMD water unless another continuum is named, on B3LYP-D4's structures, which a learned potential proposed, and with B3LYP-D4's vibrations. Any CCSD(T) is Psi4 1.11's DLPNO, with MP2's correction to the basis limit and ωB97M-V's solvation. The separate reactants are the cluster alone, and the etchant with its waters, each at 1 mol/L but for water, which is pure. Every method's barrier is along the path whose top is the lowest found by ωB97M-V, though it may start from a minimum beside that path, and every method's highest free energy is on that same path, which needn't be the lowest by the other methods. These calculations missed their check against measurements. ωB97M-V's barriers are 13 kJ/mol (17%) off on average for molecules in water, and order 49 of 53 clearly different pairs rightly, but its differences are about as far off as the measured ones are large. Against films' etch rates it's 27 kJ/mol (30%) off for Si, Ge and their compounds, and 44 (54%) too low for metals' oxides. It orders only 24 of 35 clear pairs of films rightly, and wrongly makes nitride faster than silica in dilute HF, and Ge slower than Si in H₂O₂.", "In our oxidations by peroxides, ωB97M-V is on average 14 kJ/mol (about 12% of the barrier) above CCSD(T) at 100 highest saddles whose O–O is over 1.7 Å, by up to 49, but on average level with it at 292 shorter ones. So a barrier with a long O–O is probably too high, and its choice between two mechanisms with unlike O–O lengths is unreliable.", "The products' complex is the lowest oxidised form that was found, which may lie further steps beyond the last saddle."], "members": [{"member": "Si(OH)₃–SiH₃", "note": "Oxidation in several steps.", "ωB97M-V": 95.8, "PBE0-D3(BJ)": 80.1, "r²SCAN-D4": 53.8, "LC-ωPBE-D3(BJ)": 113.7, "ωB97M-V in C-PCM": 98.3}, {"member": "Si(SiH₃)(OH)₂–SiH₃", "note": "Oxidation in several steps.", "ωB97M-V": 89.3, "PBE0-D3(BJ)": 75.5, "r²SCAN-D4": 58.9, "LC-ωPBE-D3(BJ)": 108.8, "ωB97M-V in C-PCM": 94.7}, {"member": "Si(SiH₃)₂(OH)–SiH₃", "note": "Oxidation in several steps.", "ωB97M-V": 92.0, "PBE0-D3(BJ)": 80.7, "r²SCAN-D4": 63.2, "LC-ωPBE-D3(BJ)": 106.0, "ωB97M-V in C-PCM": 96.7}], "agreement": {"margin": 4.0, "all methods": {"on_each_member's_sign": {"agree": 3, "disagree": 0}, "on_each_pair's_order": {"agree": 0, "disagree": 2, "too_close_to_tell": 1}}, "PBE0-D3(BJ) against ωB97M-V": {"on_each_member's_sign": {"agree": 3, "disagree": 0}, "on_each_pair's_order": {"agree": 1, "disagree": 0, "too_close_to_tell": 2}, "mean_difference": -13.6, "mean_absolute_difference_as_percent_of_the_mean_size": 14.7, "mean_absolute_difference_in_changes_between_members_as_percent_of_their_mean_size": 67.7}, "r²SCAN-D4 against ωB97M-V": {"on_each_member's_sign": {"agree": 3, "disagree": 0}, "on_each_pair's_order": {"agree": 0, "disagree": 1, "too_close_to_tell": 2}, "mean_difference": -33.7, "mean_absolute_difference_as_percent_of_the_mean_size": 36.5, "mean_absolute_difference_in_changes_between_members_as_percent_of_their_mean_size": 203.1}, "LC-ωPBE-D3(BJ) against ωB97M-V": {"on_each_member's_sign": {"agree": 3, "disagree": 0}, "on_each_pair's_order": {"agree": 1, "disagree": 0, "too_close_to_tell": 2}, "mean_difference": 17.1, "mean_absolute_difference_as_percent_of_the_mean_size": 18.5, "mean_absolute_difference_in_changes_between_members_as_percent_of_their_mean_size": 84.6}, "ωB97M-V in C-PCM against ωB97M-V": {"on_each_member's_sign": {"agree": 3, "disagree": 0}, "on_each_pair's_order": {"agree": 0, "disagree": 0, "too_close_to_tell": 3}, "mean_difference": 4.2, "mean_absolute_difference_as_percent_of_the_mean_size": 4.5, "mean_absolute_difference_in_changes_between_members_as_percent_of_their_mean_size": 44.6}}}, {"quantity": "the path's highest free energy above the separate reactants at 25 °C, in kJ/mol", "methods_and_checks": ["Each cluster is a free molecule, whose name gives the bond that breaks after a dash, or as atoms 1 and 2 of its SMILES, and one step's rate isn't a film's etch rate. The functionals' values are def2-TZVPD single points by PySCF 2.15.1, in SMD water unless another continuum is named, on B3LYP-D4's structures, which a learned potential proposed, and with B3LYP-D4's vibrations. Any CCSD(T) is Psi4 1.11's DLPNO, with MP2's correction to the basis limit and ωB97M-V's solvation. The separate reactants are the cluster alone, and the etchant with its waters, each at 1 mol/L but for water, which is pure. Every method's barrier is along the path whose top is the lowest found by ωB97M-V, though it may start from a minimum beside that path, and every method's highest free energy is on that same path, which needn't be the lowest by the other methods. These calculations missed their check against measurements. ωB97M-V's barriers are 13 kJ/mol (17%) off on average for molecules in water, and order 49 of 53 clearly different pairs rightly, but its differences are about as far off as the measured ones are large. Against films' etch rates it's 27 kJ/mol (30%) off for Si, Ge and their compounds, and 44 (54%) too low for metals' oxides. It orders only 24 of 35 clear pairs of films rightly, and wrongly makes nitride faster than silica in dilute HF, and Ge slower than Si in H₂O₂.", "In our oxidations by peroxides, ωB97M-V is on average 14 kJ/mol (about 12% of the barrier) above CCSD(T) at 100 highest saddles whose O–O is over 1.7 Å, by up to 49, but on average level with it at 292 shorter ones. So a barrier with a long O–O is probably too high, and its choice between two mechanisms with unlike O–O lengths is unreliable.", "The products' complex is the lowest oxidised form that was found, which may lie further steps beyond the last saddle."], "members": [{"member": "Si(OH)₃–SiH₃", "ωB97M-V": 95.8, "PBE0-D3(BJ)": 80.1, "r²SCAN-D4": 53.8, "LC-ωPBE-D3(BJ)": 113.7, "ωB97M-V in C-PCM": 98.3}, {"member": "Si(SiH₃)(OH)₂–SiH₃", "ωB97M-V": 89.3, "PBE0-D3(BJ)": 75.5, "r²SCAN-D4": 58.9, "LC-ωPBE-D3(BJ)": 108.8, "ωB97M-V in C-PCM": 94.7}, {"member": "Si(SiH₃)₂(OH)–SiH₃", "ωB97M-V": 92.0, "PBE0-D3(BJ)": 80.7, "r²SCAN-D4": 63.2, "LC-ωPBE-D3(BJ)": 106.0, "ωB97M-V in C-PCM": 96.7}], "agreement": {"margin": 4.0, "all methods": {"on_each_member's_sign": {"agree": 3, "disagree": 0}, "on_each_pair's_order": {"agree": 0, "disagree": 2, "too_close_to_tell": 1}}, "PBE0-D3(BJ) against ωB97M-V": {"on_each_member's_sign": {"agree": 3, "disagree": 0}, "on_each_pair's_order": {"agree": 1, "disagree": 0, "too_close_to_tell": 2}, "mean_difference": -13.6, "mean_absolute_difference_as_percent_of_the_mean_size": 14.7, "mean_absolute_difference_in_changes_between_members_as_percent_of_their_mean_size": 67.7}, "r²SCAN-D4 against ωB97M-V": {"on_each_member's_sign": {"agree": 3, "disagree": 0}, "on_each_pair's_order": {"agree": 0, "disagree": 1, "too_close_to_tell": 2}, "mean_difference": -33.7, "mean_absolute_difference_as_percent_of_the_mean_size": 36.5, "mean_absolute_difference_in_changes_between_members_as_percent_of_their_mean_size": 203.1}, "LC-ωPBE-D3(BJ) against ωB97M-V": {"on_each_member's_sign": {"agree": 3, "disagree": 0}, "on_each_pair's_order": {"agree": 1, "disagree": 0, "too_close_to_tell": 2}, "mean_difference": 17.1, "mean_absolute_difference_as_percent_of_the_mean_size": 18.5, "mean_absolute_difference_in_changes_between_members_as_percent_of_their_mean_size": 84.6}, "ωB97M-V in C-PCM against ωB97M-V": {"on_each_member's_sign": {"agree": 3, "disagree": 0}, "on_each_pair's_order": {"agree": 0, "disagree": 0, "too_close_to_tell": 3}, "mean_difference": 4.2, "mean_absolute_difference_as_percent_of_the_mean_size": 4.5, "mean_absolute_difference_in_changes_between_members_as_percent_of_their_mean_size": 44.6}}}, {"quantity": "the free energy of the whole reaction with the neutral reagent, between separate molecules with no explicit water at 25 °C, in kJ/mol", "methods_and_checks": ["Each cluster is a free molecule, whose name gives the bond that breaks after a dash, or as atoms 1 and 2 of its SMILES, and one step's rate isn't a film's etch rate. The functionals' values are def2-TZVPD single points by PySCF 2.15.1, in SMD water unless another continuum is named, on B3LYP-D4's structures, which a learned potential proposed, and with B3LYP-D4's vibrations. Any CCSD(T) is Psi4 1.11's DLPNO, with MP2's correction to the basis limit and ωB97M-V's solvation. The separate reactants are the cluster alone, and the etchant with its waters, each at 1 mol/L but for water, which is pure.", "Against eight measured equilibria, ωB97M-V's net reactions are 28 kJ/mol (109%) too favourable for the four in which HF replaces a borate's OH, and 6 (47%) off on average for the rest."], "members": [{"member": "Si(OH)₃–SiH₃", "ωB97M-V": -546.9, "PBE0-D3(BJ)": -521.1, "r²SCAN-D4": -536.5, "LC-ωPBE-D3(BJ)": -535.5, "CCSD(T)": -557.8, "ωB97M-V in C-PCM": -549.1}, {"member": "Si(SiH₃)(OH)₂–SiH₃", "ωB97M-V": -546.1, "PBE0-D3(BJ)": -519.1, "r²SCAN-D4": -534.9, "LC-ωPBE-D3(BJ)": -534.3, "CCSD(T)": -556.0, "ωB97M-V in C-PCM": -548.6}, {"member": "Si(SiH₃)₂(OH)–SiH₃", "ωB97M-V": -517.2, "PBE0-D3(BJ)": -489.3, "r²SCAN-D4": -503.6, "LC-ωPBE-D3(BJ)": -505.8, "CCSD(T)": -525.8, "ωB97M-V in C-PCM": -519.5}], "agreement": {"margin": 4.0, "all methods": {"on_each_member's_sign": {"agree": 3, "disagree": 0}, "on_each_pair's_order": {"agree": 2, "disagree": 0, "too_close_to_tell": 1}}, "PBE0-D3(BJ) against ωB97M-V": {"on_each_member's_sign": {"agree": 3, "disagree": 0}, "on_each_pair's_order": {"agree": 2, "disagree": 0, "too_close_to_tell": 1}, "mean_difference": 26.9, "mean_absolute_difference_as_percent_of_the_mean_size": 5.0, "mean_absolute_difference_in_changes_between_members_as_percent_of_their_mean_size": 7.1}, "r²SCAN-D4 against ωB97M-V": {"on_each_member's_sign": {"agree": 3, "disagree": 0}, "on_each_pair's_order": {"agree": 2, "disagree": 0, "too_close_to_tell": 1}, "mean_difference": 11.7, "mean_absolute_difference_as_percent_of_the_mean_size": 2.2, "mean_absolute_difference_in_changes_between_members_as_percent_of_their_mean_size": 10.8}, "LC-ωPBE-D3(BJ) against ωB97M-V": {"on_each_member's_sign": {"agree": 3, "disagree": 0}, "on_each_pair's_order": {"agree": 2, "disagree": 0, "too_close_to_tell": 1}, "mean_difference": 11.5, "mean_absolute_difference_as_percent_of_the_mean_size": 2.1, "mean_absolute_difference_in_changes_between_members_as_percent_of_their_mean_size": 1.3}, "CCSD(T) against ωB97M-V": {"on_each_member's_sign": {"agree": 3, "disagree": 0}, "on_each_pair's_order": {"agree": 2, "disagree": 0, "too_close_to_tell": 1}, "mean_difference": -9.8, "mean_absolute_difference_as_percent_of_the_mean_size": 1.8, "mean_absolute_difference_in_changes_between_members_as_percent_of_their_mean_size": 7.7}, "ωB97M-V in C-PCM against ωB97M-V": {"on_each_member's_sign": {"agree": 3, "disagree": 0}, "on_each_pair's_order": {"agree": 2, "disagree": 0, "too_close_to_tell": 1}, "mean_difference": -2.33, "mean_absolute_difference_as_percent_of_the_mean_size": 0.4, "mean_absolute_difference_in_changes_between_members_as_percent_of_their_mean_size": 1.0}}}]}